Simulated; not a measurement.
{"formula": "Ti4SnTe8", "space_group": "F-43m", "property": "magnetic ground state among collinear orders", "method": {"name": "r²SCAN+rVV10", "program": "dft", "known_error": "On metals with no moment on V to Ni or in an f shell in our tests, it told rightly whether a magnet has a net moment or is an antiferromagnet in 4 of 7, gave moments to 7 of 18 that have no magnetic order, and made weak magnets' moments several times too large. Its competing phases and elements may have used any of our builds. Put on one zero, their energies agreed within 0.13 meV per atom in nine of ten, but about one magnetic run in fifty ended in another state."}, "notes": ["The moments are spins alone, and a site's is that within a sphere whose radius is about 0.4 of its atom's shortest bond.", "A label such as Te2 counts that element's sites, in the structure's order.", "The values with spin–orbit coupling rest on a further run, with no atom moved and the spins started along c. All the others leave it out.", "r²SCAN+rVV10 can give a metal moments that are too large, or that the real one lacks, and can choose the wrong order."], "caution": "Some of these results are doubtful; see the notes after them.", "values": {"magnetic_order": "antiferromagnetic", "kind_of_order_is_decided_in_this_method": false, "net_moment_μB_per_formula_unit": 0.0, "site_moments_μB": {"Ti": [0.8, -0.8], "Te2": [0.06, -0.06]}, "with_spin_orbit": {"sizes_of_spin_moments_μB": {"Ti": 0.8}}, "without_it_on_the_same_k_points": {"sizes_of_spin_moments_μB": {"Ti": 0.79}}, "list_of_orders": [{"order": "parallel spins", "energy_meV_per_magnetic_atom": 0}, {"order": "the ground state's order (spins opposed in none of the Ti–Ti pairs at 3.42 Å, 2/3 at 4.65 Å and 2/3 at 7.02 Å)", "energy_meV_per_magnetic_atom": 5.2}, {"order": "spins opposed in 2/3 of the Ti–Ti pairs at 3.42 Å, 2/3 at 4.65 Å and 2/3 at 7.02 Å (0.5 μB on Ti)", "energy_meV_per_magnetic_atom": 45}, {"order": "spins opposed in 2/3 of the Ti–Ti pairs at 3.42 Å, none at 4.65 Å and 2/3 at 7.02 Å (0.5 μB on Ti)", "energy_meV_per_magnetic_atom": 48}]}, "structure": {"cell": {"a": 11.419}, "sites": [["Ti", "16e", 0.3941, 0.3941, 0.3941], ["Sn", "4a", 0, 0, 0], ["Te", "16e", 0.1411, 0.1411, 0.1411], ["Te", "16e", 0.6298, 0.6298, 0.6298]], "relaxed_in": "r²SCAN+rVV10", "starting_structure": "a calculated one from the Alexandria database"}, "ground_state": {"method": "r²SCAN+rVV10", "program": "dft", "energy_above_hull_meV_per_atom": 50}, "notes_on_the_results": {"notes": ["By their coarse meshes of k-points, the list's energies can be several meV off.", "The magnetic order is undecided, since the lowest states are too close to rank with confidence. One of them has a net moment of 3.4 μB per formula unit, and the values are for another. Spins are parallel out to 3.42 Å, and opposed in 2/3 of the Ti–Ti pairs at 4.65 Å. The spins form (100) layers 2.4 to 3.3 Å apart, two up and two down.", "This is the lowest state found from 14 collinear starts. The list's distances and energies, per Ti, are from rougher runs with fewer k-points, on the structure relaxed from parallel spins. With the two compared states relaxed and with the full k-points, this state lies 1.2 meV per Ti below parallel spins. The list leaves out further states, from +50 up.", "In its magnetic order, a distortion strains the crystal by up to 0.2% and shifts atoms by up to 0.04 Å, which is averaged out in the structure that is given. Before that averaging, Ti has 6 Te at 2.71 to 2.95 Å."]}}